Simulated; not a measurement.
{"material": "amorphous Si₀.₈Be₀.₂O₁.₈ on GaN", "family": "amorphous insulators on GaN and silicon carbide", "design": {"channel": "GaN", "host": "Si", "guest": "Be", "share": 0.2, "nitrogen": 0}, "what": "one cell of amorphous Si₀.₈Be₀.₂O₁.₈", "formula": "Be9O81Si36", "method": "Quenched from the melt with the learned potential PET-MAD, which also gave the vibrations, and relaxed with its cell in r²SCAN (our DFT code). The gap with vibrations is from one snapshot, so its difference from the gap at rest is noisy. A gap is at Γ. It passes over one filled level for every 20 anions, and up to as many empty ones that are spread over fewer than ten atoms. The optical permittivity is from r²SCAN in VASP.", "check_against_measurements": {"summary": "Barriers for holes were compared with 18 photoemission values from three groups, mostly of simple oxides on GaN. A change of insulator within one group's values was 0.63 eV off, against 1.03 eV for predicting no change, but among the metal oxides alone it was hardly better than predicting no change. Barriers for electrons failed the same check (1.6 eV off, no better than no change), and oxynitrides, the interface's own dipole and the other properties are unchecked.", "properties": {"barrier for holes": {"bar": "missed, with an error in a change of 0.63 eV, where 0.5 was allowed and predicting no change gives 1.03", "least_change_taken_as_resolved": "0.65 eV"}}, "failed": {"barrier for electrons": "an error in a change of 1.63 eV, against a bar of 0.50 and 1.60 for predicting no change"}}, "known_limit": "Against 12 measured cases on GaN and SiC, ten of this method's conduction edges were within about 0.8 eV, as often high as low. MgO's was about 3 eV too low, and that of an oxide of Al and Ti 1.5 eV too high. So a change in the barrier for electrons between insulators was no better than predicting none.", "caveats": ["By our own rule, a cell is partly crystallised if its cations' strongest Bragg peak is over half a perfect crystal's. Glassy ones have 0.15 to 0.4 of it, and some lie between.", "The hybrid's gaps of these glasses can miss those of real films by about 2 eV either way. Silica's is 9.9 eV against a measured 8.9 (Afanas'ev and Stesmans, 2000), and MgO's barriers on GaN are 2.3 eV for holes and 0.1 for electrons, against a measured 1.2 and 2.8 (Supardan and colleagues, 2019)."], "quench_ps": 14.4, "partly_crystallised": false, "density_g_cm3": 2.31, "optical_permittivity_zz": 2.218, "gap_ev": {"r2scan": 5.772, "hse06": 6.89, "dielectric_dependent_pbe0": 9.729, "dielectric_dependent_pbe0_with_vibrations": 9.364}, "cations": {"Be": {"anions_around": 3.333, "median_bond_angstrom": 1.594}, "Si": {"anions_around": 4.0, "median_bond_angstrom": 1.619}}, "largest_force_left_ev_angstrom": 0.031, "structure_from_learned_potential": {"lattice_angstrom": [[11.973, 0.0, 0.0], [0.0, 11.973, 0.0], [0.0, 0.0, 11.973]], "sites_fractional": [["Be", 0.075, 0.8765, 0.4691], ["Si", 0.1267, 0.6796, 0.0635], ["O", 0.3823, 0.295, 0.5649], ["O", 0.3241, 0.3452, 0.9883], ["Si", 0.1437, 0.6962, 0.6276], ["Be", 0.0004, 0.3645, 0.3693], ["O", 0.6323, 0.8378, 0.5479], ["Si", 0.7334, 0.6384, 0.9657], ["O", 0.4685, 0.1585, 0.4191], ["O", 0.7686, 0.9272, 0.3989], ["O", 0.2887, 0.5178, 0.8483], ["O", 0.2695, 0.7431, 0.3256], ["Si", 0.0507, 0.0685, 0.6141], ["O", 0.9219, 0.4685, 0.1593], ["Be", 0.8471, 0.0691, 0.7202], ["O", 0.5572, 0.2296, 0.6887], ["Be", 0.2531, 0.0037, 0.7063], ["O", 0.2733, 0.996, 0.0741], ["Si", 0.3579, 0.8461, 0.3338], ["O", 0.4945, 0.4629, 0.9095], ["O", 0.3256, 0.5445, 0.3672], ["O", 0.4597, 0.807, 0.4125], ["Si", 0.5742, 0.5097, 0.527], ["O", 0.0633, 0.8516, 0.3481], ["O", 0.7249, 0.8937, 0.1767], ["O", 0.9255, 0.8313, 0.185], ["O", 0.413, 0.107, 0.2151], ["O", 0.3042, 0.9171, 0.7827], ["Si", 0.4043, 0.8343, 0.7592], ["O", 0.5804, 0.2523, 0.2578], ["O", 0.8074, 0.0829, 0.2517], ["Si", 0.9602, 0.1019, 0.9371], ["O", 0.8697, 0.3649, 0.3508], ["O", 0.5907, 0.1219, 0.8778], ["O", 0.1464, 0.2939, 0.8862], ["Be", 0.8162, 0.4211, 0.4772], ["Si", 0.2718, 0.6518, 0.8536], ["O", 0.8691, 0.8419, 0.9781], ["O", 0.0435, 0.3969, 0.4954], ["Si", 0.5858, 0.3707, 0.1919], ["O", 0.7561, 0.1505, 0.7312], ["O", 0.8884, 0.0226, 0.848], ["Si", 0.4116, 0.4463, 0.3378], ["Si", 0.6355, 0.847, 0.8631], ["Si", 0.0604, 0.4596, 0.1712], ["O", 0.0128, 0.1894, 0.5658], ["O", 0.9347, 0.0019, 0.6452], ["Si", 0.5181, 0.1377, 0.2955], ["O", 0.0274, 0.3496, 0.7125], ["Si", 0.7976, 0.1458, 0.1331], ["O", 0.7447, 0.7103, 0.4105], ["Si", 0.7535, 0.8213, 0.4848], ["O", 0.6768, 0.1195, 0.0789], ["O", 0.2484, 0.1625, 0.441], ["O", 0.429, 0.804, 0.6295], ["O", 0.8498, 0.3441, 0.5724], ["O", 0.0736, 0.8097, 0.5892], ["O", 0.5129, 0.448, 0.4251], ["Si", 0.361, 0.237, 0.4462], ["O", 0.6431, 0.7185, 0.9045], ["Be", 0.9487, 0.847, 0.6468], ["O", 0.9494, 0.2196, 0.8758], ["O", 0.1223, 0.3957, 0.0714], ["O", 0.7018, 0.4358, 0.2269], ["Si", 0.0229, 0.3312, 0.8455], ["Be", 0.9421, 0.7293, 0.8999], ["O", 0.4842, 0.0102, 0.0391], ["Si", 0.0518, 0.8713, 0.217], ["Si", 0.8588, 0.8906, 0.8503], ["O", 0.667, 0.3247, 0.8544], ["O", 0.2457, 0.6788, 0.5375], ["O", 0.898, 0.5461, 0.4619], ["O", 0.9518, 0.8128, 0.7909], ["O", 0.0798, 0.0467, 0.9635], ["O", 0.2873, 0.9509, 0.3826], ["O", 0.0228, 0.6588, 0.9746], ["O", 0.5225, 0.8817, 0.8064], ["O", 0.6008, 0.0312, 0.2984], ["O", 0.3858, 0.338, 0.7725], ["O", 0.3857, 0.7167, 0.8268], ["O", 0.1815, 0.6906, 0.7569], ["O", 0.1092, 0.0043, 0.5013], ["O", 0.5369, 0.6381, 0.5363], ["Si", 0.2485, 0.0334, 0.481], ["O", 0.7638, 0.6951, 0.087], ["Si", 0.1543, 0.0572, 0.0785], ["Si", 0.7252, 0.9795, 0.2846], ["Si", 0.8291, 0.3889, 0.2213], ["O", 0.1108, 0.592, 0.3991], ["O", 0.972, 0.4384, 0.9026], ["O", 0.3128, 0.0166, 0.5934], ["Si", 0.6021, 0.0501, 0.9903], ["Si", 0.2389, 0.6394, 0.4058], ["O", 0.0821, 0.0009, 0.1801], ["O", 0.5906, 0.3413, 0.061], ["O", 0.8487, 0.6321, 0.8922], ["O", 0.7071, 0.5012, 0.4952], ["O", 0.3455, 0.3297, 0.3493], ["O", 0.0585, 0.5903, 0.6117], ["O", 0.6643, 0.932, 0.965], ["O", 0.8539, 0.8132, 0.5716], ["O", 0.8909, 0.0952, 0.0509], ["Si", 0.4667, 0.3262, 0.665], ["Si", 0.3927, 0.9981, 0.1362], ["O", 0.476, 0.4477, 0.2176], ["O", 0.1263, 0.7968, 0.1294], ["Si", 0.5154, 0.7725, 0.5321], ["O", 0.1127, 0.5846, 0.1588], ["Si", 0.3711, 0.4158, 0.8809], ["O", 0.0825, 0.3923, 0.2832], ["Si", 0.0278, 0.5385, 0.4917], ["Si", 0.6479, 0.2058, 0.7862], ["Si", 0.197, 0.303, 0.0113], ["Be", 0.7818, 0.6029, 0.4542], ["O", 0.1832, 0.1903, 0.0858], ["O", 0.5359, 0.4412, 0.6377], ["O", 0.4023, 0.8848, 0.2115], ["O", 0.7442, 0.8722, 0.7837], ["O", 0.1374, 0.0639, 0.7129], ["Be", 0.9486, 0.5535, 0.9316], ["O", 0.2333, 0.678, 0.9812], ["Si", 0.6122, 0.408, 0.9459], ["O", 0.6931, 0.5121, 0.9766], ["Si", 0.8157, 0.8181, 0.1112], ["Si", 0.9765, 0.3162, 0.594], ["O", 0.8237, 0.2757, 0.1479]]}, "structure_after_r2scan": {"lattice_angstrom": [[12.01, 0.028, 0.19], [0.028, 12.032, 0.162], [0.19, 0.162, 11.886]], "sites_fractional": [["Be", 0.0752, 0.8748, 0.4674], ["Si", 0.1234, 0.681, 0.0618], ["O", 0.381, 0.2893, 0.5718], ["O", 0.3229, 0.3429, 0.9924], ["Si", 0.1428, 0.6915, 0.6257], ["Be", 0.9968, 0.3643, 0.3704], ["O", 0.6313, 0.8306, 0.5499], ["Si", 0.7329, 0.6422, 0.9646], ["O", 0.4694, 0.1569, 0.4253], ["O", 0.7682, 0.9255, 0.4025], ["O", 0.2921, 0.5149, 0.846], ["O", 0.273, 0.7446, 0.3226], ["Si", 0.0481, 0.0642, 0.6126], ["O", 0.9196, 0.4676, 0.1572], ["Be", 0.8474, 0.0694, 0.7176], ["O", 0.564, 0.2313, 0.6849], ["Be", 0.2481, 0.9974, 0.7085], ["O", 0.2722, 0.006, 0.0816], ["Si", 0.3605, 0.8464, 0.3323], ["O", 0.4945, 0.4621, 0.9092], ["O", 0.3285, 0.5452, 0.3616], ["O", 0.4616, 0.8072, 0.4102], ["Si", 0.5729, 0.5097, 0.5237], ["O", 0.0604, 0.8467, 0.3481], ["O", 0.7245, 0.8918, 0.1814], ["O", 0.9238, 0.8228, 0.1857], ["O", 0.4107, 0.1083, 0.2241], ["O", 0.303, 0.9145, 0.7875], ["Si", 0.4043, 0.8342, 0.7596], ["O", 0.5811, 0.2479, 0.2564], ["O", 0.8045, 0.0803, 0.2536], ["Si", 0.9647, 0.1041, 0.9373], ["O", 0.8666, 0.3644, 0.3531], ["O", 0.5995, 0.1281, 0.8762], ["O", 0.1485, 0.2986, 0.8855], ["Be", 0.8155, 0.4193, 0.4798], ["Si", 0.2724, 0.6478, 0.8505], ["O", 0.8654, 0.8457, 0.9802], ["O", 0.0432, 0.3956, 0.4944], ["Si", 0.5875, 0.3667, 0.1887], ["O", 0.7656, 0.1594, 0.7279], ["O", 0.8959, 0.0279, 0.8476], ["Si", 0.4144, 0.4461, 0.3365], ["Si", 0.6348, 0.855, 0.8623], ["Si", 0.0572, 0.461, 0.1696], ["O", 0.012, 0.1879, 0.5688], ["O", 0.9311, 0.998, 0.6413], ["Si", 0.5175, 0.1351, 0.2996], ["O", 0.0302, 0.3484, 0.7109], ["Si", 0.7991, 0.1445, 0.1338], ["O", 0.7504, 0.71, 0.4108], ["Si", 0.7548, 0.817, 0.4877], ["O", 0.6808, 0.1196, 0.0782], ["O", 0.25, 0.161, 0.4443], ["O", 0.4263, 0.8046, 0.6285], ["O", 0.8504, 0.3442, 0.5774], ["O", 0.073, 0.8056, 0.5881], ["O", 0.5154, 0.4508, 0.421], ["Si", 0.3616, 0.2349, 0.4523], ["O", 0.6483, 0.7257, 0.9008], ["Be", 0.9459, 0.8434, 0.6469], ["O", 0.9518, 0.2253, 0.8822], ["O", 0.1217, 0.4028, 0.0672], ["O", 0.7008, 0.4309, 0.2246], ["Si", 0.0254, 0.3354, 0.8459], ["Be", 0.9412, 0.7318, 0.8988], ["O", 0.481, 0.0293, 0.0389], ["Si", 0.0479, 0.867, 0.216], ["Si", 0.8607, 0.8979, 0.8521], ["O", 0.67, 0.3325, 0.8459], ["O", 0.2462, 0.6746, 0.5344], ["O", 0.9001, 0.545, 0.4619], ["O", 0.9501, 0.8166, 0.7909], ["O", 0.0845, 0.0497, 0.9623], ["O", 0.288, 0.949, 0.3825], ["O", 0.0209, 0.6627, 0.9744], ["O", 0.5224, 0.8818, 0.8027], ["O", 0.5982, 0.0276, 0.3017], ["O", 0.3906, 0.3317, 0.7791], ["O", 0.386, 0.714, 0.8252], ["O", 0.1819, 0.6852, 0.7545], ["O", 0.1087, 0.0023, 0.499], ["O", 0.5336, 0.6366, 0.5338], ["Si", 0.2484, 0.0304, 0.4809], ["O", 0.76, 0.6948, 0.0874], ["Si", 0.1503, 0.0605, 0.0809], ["Si", 0.7231, 0.9769, 0.288], ["Si", 0.8281, 0.3854, 0.2218], ["O", 0.1141, 0.5903, 0.3973], ["O", 0.9747, 0.4442, 0.8986], ["O", 0.309, 0.0099, 0.5938], ["Si", 0.6037, 0.0566, 0.9912], ["Si", 0.241, 0.6382, 0.4022], ["O", 0.0748, 0.9978, 0.1798], ["O", 0.5971, 0.3394, 0.0571], ["O", 0.8506, 0.6356, 0.892], ["O", 0.707, 0.5003, 0.4945], ["O", 0.3484, 0.3309, 0.3563], ["O", 0.0576, 0.5869, 0.6116], ["O", 0.6543, 0.9331, 0.969], ["O", 0.8521, 0.8078, 0.5754], ["O", 0.8937, 0.0921, 0.0526], ["Si", 0.4675, 0.3228, 0.6661], ["Si", 0.3914, 0.0067, 0.1394], ["O", 0.4777, 0.4437, 0.2134], ["O", 0.1253, 0.7974, 0.1256], ["Si", 0.514, 0.7706, 0.5309], ["O", 0.1062, 0.5866, 0.1599], ["Si", 0.3732, 0.4135, 0.8828], ["O", 0.0792, 0.3908, 0.2811], ["Si", 0.0287, 0.5367, 0.4916], ["Si", 0.6552, 0.2132, 0.7816], ["Si", 0.1938, 0.3056, 0.012], ["Be", 0.7847, 0.6008, 0.4533], ["O", 0.1704, 0.194, 0.0894], ["O", 0.5305, 0.4402, 0.6354], ["O", 0.4059, 0.8889, 0.2086], ["O", 0.7464, 0.8913, 0.7859], ["O", 0.1307, 0.0549, 0.7129], ["Be", 0.9503, 0.5572, 0.9308], ["O", 0.2312, 0.6734, 0.9786], ["Si", 0.6142, 0.4112, 0.9413], ["O", 0.6896, 0.517, 0.972], ["Si", 0.8137, 0.8149, 0.1147], ["Si", 0.9763, 0.3143, 0.5964], ["O", 0.8278, 0.2728, 0.1503]]}, "run_times": ["r²SCAN and HSE06 on the channel's crystal in our DFT code (4 atoms): 11 s on 16 vCPUs (Intel Xeon).", "melt, quench and vibrations of the glass with PET-MAD, 6 runs (126 atoms): 2,245 to 2,468 s each on 4 vCPUs (AMD EPYC).", "r²SCAN relaxation of the glass in our DFT code, 6 runs (126 atoms): 110 to 371 s each on 16 vCPUs (AMD EPYC).", "levels of the glass in our DFT code, once with HSE06 and twice with dielectric-dependent PBE0, 6 runs (126 atoms): 200 to 376 s each on 16 vCPUs (AMD EPYC, Intel Xeon).", "melt and quench of the insulator on the channel with PET-MAD, 10 runs (303 atoms): 784 to 2,208 s each on 16 vCPUs (AMD EPYC, Intel Xeon).", "r²SCAN relaxation of the stack in our DFT code, 10 runs (393 atoms): 309 to 665 s each on 16 vCPUs (AMD EPYC, Intel Xeon)."]}